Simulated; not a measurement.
{"formula": "CsLi(NH2)2", "space_group": "P6_222", "property": "spin–orbit splittings at the band edges", "method": {"name": "r²SCAN with spin–orbit coupling", "program": "dft", "known_error": "In our tests on 11 semiconductors with no atom heavier than tellurium, r²SCAN's split-off energies were typically 5% under the measured ones (in Carrier and Wei, arXiv:cond-mat/0403409), while its gaps are usually too narrow, and its spin splittings have had only one test against measurement (Sakano et al., arXiv:1205.3005)."}, "notes": ["The bands, and so the gap, were made self-consistent with spin–orbit coupling, with no atom moved.", "The remaining notes are on the crystal's structure and ground state.", "The gap in r²SCAN is typically 20 to 30% too narrow, by our tests."], "values": {"r²SCAN_gap_without_the_coupling_eV": 2.86, "r²SCAN_gap_with_the_coupling_eV": 2.86, "valence_top_at": "M", "conduction_bottom_at": "Γ", "valence_spin_splitting_meV": 0, "valence_spin_splitting_coefficient_α_eV_Å": "under 0.05", "conduction_spin_splitting_meV": 0, "conduction_spin_splitting_coefficient_α_eV_Å": "under 0.05"}, "structure": {"cell": {"a": 6.319, "c": 8.3}, "sites": [["Cs", "3c", 0.5, 0, 0], ["Li", "3b", 0, 0, 0.5], ["N", "6i", 0.1439, 0.2878, 0], ["H", "12k", 0.0957, 0.4039, 0.052]], "relaxed_in": "r²SCAN", "starting_structure": "a calculated one from the Materials Project"}, "ground_state": {"method": "r²SCAN", "program": "dft", "energy_above_hull_meV_per_atom": 0, "magnetic_order": "none"}, "notes_on_the_results": {"notes": ["Without the coupling, neither edge is a threefold level that lies clear of the other bands, so no split-off energy is given.", "Spins at the valence edge: the band's two branches lie within 1 meV of each other. Near M they have no splitting that is linear in k, or one with a coefficient under 0.05 eV Å. The fit gives about 0.040, which is too small to be resolved here.", "Spins at the conduction edge: the band's two branches lie within 1 meV of each other. Near Γ they have no splitting that is linear in k, or one with a coefficient under 0.05 eV Å."]}, "run_times": {"this_property": ["r²SCAN+SOC single point with band energies (24 atoms, 48 k-points, with a search for the band edges over many further k-points): 25 s on 16 vCPUs (AMD EPYC)."]}}